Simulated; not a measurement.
{"formula": "Cu3Sn3S8", "space_group": "R-3m", "property": "orbital make-up of the electronic states", "method": {"name": "r²SCAN, with Löwdin's projections of the states", "program": "our DFT code", "known_error": "In our tests on 61 crystals, our DFT code and VASP agreed within 0.05 eV on a centre and 1 point on a share nine times in ten, but another choice of orbitals often changes a share by 10 to 60% of itself, and typically moves a centre by 0.1 eV, or by 0.3 for an early metal's d and 0.7 for a metal's p."}, "notes": ["Our DFT code projects the states on free atoms' orbitals, made orthogonal by Löwdin's method, and our own script averages over energy, so counts and shares are approximate.", "A shell's centre is the mean energy of the middle 80% of its filled states, over all its element's atoms, and its marks are the means around their 10% and 90% points. Its count includes its share of the bonds, so a formally empty shell has one too.", "Energies are from the Fermi level, and states are counted down to −12 eV, or −17 for Sn 5s, Sn 5p and S 3p. A shell may have gaps between its marks, so its centre is a mean and needn't be a level. Weight in a distant band can pull a mark far out, and the centre too.", "Densities of states are of both spins, and are converged to about 5%, except beside narrow peaks and in dips. Those at the Fermi level are averaged over about 0.1 eV, so beside a steep edge they take in its tail.", "The rest of the states lies in shells that aren't named, such as most elements' outer s, or in no orbital, as between the atoms. Most metals' empty p shells aren't projected on, so their neighbours' counts and shares take in part of that weight.", "These states are calculated without spin–orbit coupling, which would split Sn 5p.", "The remaining notes are on the crystal's structure and ground state.", "r²SCAN can give a metal moments that are too large, or that the real one lacks, and can choose the wrong order."], "caution": "The crystal's structure or ground state is in some doubt; see the notes after the results.", "structure": {"cell": {"a": 7.354, "c": 17.724}, "sites": [["Cu", "3a", 0, 0, 0], ["Cu", "6c", 0, 0, 0.3881], ["Sn", "9d", 0.5, 0, 0.5], ["S", "6c", 0, 0, 0.2516], ["S", "18h", 0.1583, 0.8417, 0.0821]], "relaxed_in": "r²SCAN", "starting_structure": "a calculated one from the Alexandria database"}, "values": {"filled_shells": {"Cu 3d": {"electrons_per_atom": 9.6, "centre_eV": -2.31, "lower_mark_eV": -4.0, "upper_mark_eV": -1.0}, "Sn 5s": {"electrons_per_atom": 1.2, "centre_eV": -8.73, "lower_mark_eV": -14.7, "upper_mark_eV": -4.7}, "Sn 5p": {"electrons_per_atom": 2.0, "centre_eV": null, "lower_mark_eV": null, "upper_mark_eV": -2.6}, "S 3p": {"electrons_per_atom": 4.7, "centre_eV": -3.64, "lower_mark_eV": -6.5, "upper_mark_eV": -1.1}}, "states_at_the_fermi_level_per_eV_per_atom": 0.25, "mean_states_per_eV_per_atom_in_ranges_from_the_fermi_level": {"−1.5 to 0 eV": 0.61, "−0.3 to 0 eV": 0.16, "0 to 0.3 eV": 0.23, "0 to 1.5 eV": 0.19}, "shares_at_the_fermi_level_percent": {"S 3p": 53, "Cu 3d": 41, "Sn 5s": 1, "Sn 5p": 1, "the rest": 4}, "states_at_the_fermi_level_per_eV_per_atom_of_its_element": {"Cu 3d": 0.48, "Sn 5s": 0.015, "Sn 5p": 0.012, "S 3p": 0.24}}, "ground_state": {"method": "r²SCAN", "program": "our DFT code", "energy_above_hull_meV_per_atom": 28, "magnetic_order": "ferromagnetic"}, "notes_on_the_results": {"notes": ["Part of Sn 5p lies far down, among the s bands, which pull its lower mark down to −14.0 eV, and can pull its centre too, which comes out at −7.04 eV, so neither is given as a value.", "Within 1.5 eV of the Fermi level the density of states, per eV and atom and averaged over about 0.1 eV, is highest (1.23) at the lower end of that range. Within 1.5 eV of the Fermi level it is lowest (0.013) at +0.35 eV.", "The remaining notes are on the crystal's structure and ground state.", "The Cu ions lie on a symmetry axis and, by a rough count from the net moment, may have their d level partly filled. Uniform strains that split it led to no clearly lower state, but no run started from a Jahn–Teller distortion that alternates from ion to ion. So r²SCAN could have missed a gap that needs such a distortion, or an order of the orbitals or charges."]}, "run_times": {"this_property": ["Our DFT code, r²SCAN single point with density of states (14 atoms, 6×6×6 k-mesh, 11×11×11 k-mesh for the density of states, spin-polarised): 48 s on 16 vCPUs (AMD EPYC)."]}}